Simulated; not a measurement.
{"series": "MoCp(CO)* → Mo(CO)* + (Cp)* (Cp is cyclopentadienyl, C5H5), on the clean faces of conductors", "what_changes": "the face", "about": "These values are gathered from the members' own records, and the series may have further members that aren't given here. A pair of members is compared in the methods that have both. The methods disagree on it if two put it in opposite orders, each by more than any stated margin, and it's otherwise too close to tell if one is within that margin. Signs are counted likewise. A percentage is null where the mean size is within the margin. Agreement between methods doesn't show that they're right.", "quantities": [{"quantity": "the reaction's energy, in eV", "methods_and_checks": ["Plane-wave PAW DFT. rev-vdW-DF2 made the structures and vibrations, from starts that learned potentials proposed, and r²SCAN+rVV10, optB88-vdW and RPBE are single points on those structures. optB88-vdW is close kin to rev-vdW-DF2, so their agreement shows little, and RPBE has no dispersion, so it binds large fragments too weakly. A star marks what is adsorbed. Each fragment is alone in its cell on a clean face, where a film that grows is crowded and rough. Energies are electronic, with no zero-point energy unless they say so. Against 9 binding energies of H, O and small molecules on Ru, Rh and Ir, derived from measurements, the mean absolute error was 0.33 eV (29% of the mean size) in rev-vdW-DF2, 0.49 (43%) in r²SCAN+rVV10, 0.33 (29%) in optB88-vdW and 0.29 (25%) in RPBE. In rev-vdW-DF2, all of them were too strong. RPBE's error is mostly that of NH₃ and two alkanes, which it binds too weakly or not at all. In rev-vdW-DF2, 7 differences between them of over 0.2 eV (0.61 on average) were 25% off, and 100% had the right sign. So rev-vdW-DF2 missed our pass mark (0.2 eV and 25%, with differences under 50% off and 85% right in sign). Trends between faces are barely tested. No measured case had a halogen, a precursor or a large ligand, or was on Mo or a compound. In all 26 whole reactions that were checked against tabulated enthalpies (of metal halides, carbonyls and RuO₄), all four methods put the way from the gaseous precursor to the film too far uphill, by a mean 1.6 to 1.9 eV a molecule (47% to 57% of the mean size). Their spread doesn't show this error, and how it's shared among the steps is unknown."], "members": [{"member": "Mo(110)", "note": "MoCp(CO)* has a ring that lies on the slab, and holds its Mo by only one carbon, so it's well on the way to splitting. ", "rev-vdW-DF2": 0.33, "r²SCAN+rVV10": 0.4, "optB88-vdW": 0.27, "RPBE": 0.15}, {"member": "Mo(111)", "note": "MoCp(CO)* has a ring that lies on the slab, and holds its Mo by only one carbon, so it's well on the way to splitting.", "rev-vdW-DF2": 0.2, "r²SCAN+rVV10": 0.22, "optB88-vdW": 0.17, "RPBE": 0.1}, {"member": "Mo(321)", "rev-vdW-DF2": 0.1, "r²SCAN+rVV10": 0.03, "optB88-vdW": 0.15, "RPBE": 0.19}], "agreement": {"margin": 0.05, "all methods but RPBE": {"on_each_member's_sign": {"agree": 2, "disagree": 0, "too_close_to_tell": 1}, "on_each_pair's_order": {"agree": 2, "disagree": 0, "too_close_to_tell": 1}}, "all methods": {"on_each_member's_sign": {"agree": 2, "disagree": 0, "too_close_to_tell": 1}, "on_each_pair's_order": {"agree": 0, "disagree": 1, "too_close_to_tell": 2}}, "r²SCAN+rVV10 against rev-vdW-DF2": {"on_each_member's_sign": {"agree": 2, "disagree": 0, "too_close_to_tell": 1}, "on_each_pair's_order": {"agree": 3, "disagree": 0}, "mean_difference": 0.00667, "mean_absolute_difference_as_percent_of_the_mean_size": 25.4, "mean_absolute_difference_in_changes_between_members_as_percent_of_their_mean_size": 60.9}, "optB88-vdW against rev-vdW-DF2": {"on_each_member's_sign": {"agree": 3, "disagree": 0}, "on_each_pair's_order": {"agree": 2, "disagree": 0, "too_close_to_tell": 1}, "mean_difference": -0.0133, "mean_absolute_difference_as_percent_of_the_mean_size": 22.2, "mean_absolute_difference_in_changes_between_members_as_percent_of_their_mean_size": 47.8}, "RPBE against rev-vdW-DF2": {"on_each_member's_sign": {"agree": 3, "disagree": 0}, "on_each_pair's_order": {"agree": 0, "disagree": 1, "too_close_to_tell": 2}, "mean_difference": -0.0633, "mean_absolute_difference_as_percent_of_the_mean_size": 58.7, "mean_absolute_difference_in_changes_between_members_as_percent_of_their_mean_size": 117.4}}}, {"quantity": "the barrier, as the rise from the reactants to the highest of them, the top and the products, in eV", "methods_and_checks": ["Plane-wave PAW DFT. rev-vdW-DF2 made the structures and vibrations, from starts that learned potentials proposed, and r²SCAN+rVV10, optB88-vdW and RPBE are single points on those structures. optB88-vdW is close kin to rev-vdW-DF2, so their agreement shows little, and RPBE has no dispersion, so it binds large fragments too weakly. A star marks what is adsorbed. Each fragment is alone in its cell on a clean face, where a film that grows is crowded and rough. Energies are electronic, with no zero-point energy unless they say so. Against 15 barriers of small molecules on Ru, Rh, Ir and NiAl, derived from measurements (three are those of functionals that match molecular beams, one of them RPBE), the mean absolute error was 0.41 eV (46% of the mean size) in rev-vdW-DF2, 0.50 (55%) in r²SCAN+rVV10, 0.35 (39%) in optB88-vdW and 0.16 (18%) in RPBE. On average rev-vdW-DF2 put the 7 from the gas 0.56 eV (77%) too low, the 5 splittings on the surface 0.29 eV (31%) too low and the 3 recombinations 0.28 eV (22%) too high. In rev-vdW-DF2, 29 differences between them of over 0.2 eV (0.87 on average) were 58% off, and 86% had the right sign. So rev-vdW-DF2 missed our pass mark (0.2 eV and 25%, with differences under 50% off and 85% right in sign). RPBE met it. Trends between faces are barely tested. No measured case had a halogen, a precursor or a large ligand, or was on Mo or a silicide. In all 26 whole reactions that were checked against tabulated enthalpies (of metal halides, carbonyls and RuO₄), all four methods put the way from the gaseous precursor to the film too far uphill, by a mean 1.6 to 1.9 eV a molecule (47% to 57% of the mean size). Their spread doesn't show this error, and how it's shared among the steps is unknown."], "members": [{"member": "Mo(110)", "note": "MoCp(CO)* has a ring that lies on the slab, and holds its Mo by only one carbon, so it's well on the way to splitting. ", "rev-vdW-DF2": 0.97, "r²SCAN+rVV10": 1.03, "optB88-vdW": 0.94, "RPBE": 0.94}, {"member": "Mo(111)", "note": "MoCp(CO)* has a ring that lies on the slab, and holds its Mo by only one carbon, so it's well on the way to splitting.", "rev-vdW-DF2": 0.73, "r²SCAN+rVV10": 0.74, "optB88-vdW": 0.76, "RPBE": 0.85}, {"member": "Mo(321)", "rev-vdW-DF2": 0.86, "r²SCAN+rVV10": 0.83, "optB88-vdW": 0.98, "RPBE": 1.18}], "agreement": {"margin": 0.05, "all methods but RPBE": {"on_each_member's_sign": {"agree": 3, "disagree": 0}, "on_each_pair's_order": {"agree": 2, "disagree": 0, "too_close_to_tell": 1}}, "all methods": {"on_each_member's_sign": {"agree": 3, "disagree": 0}, "on_each_pair's_order": {"agree": 2, "disagree": 1}}, "r²SCAN+rVV10 against rev-vdW-DF2": {"on_each_member's_sign": {"agree": 3, "disagree": 0}, "on_each_pair's_order": {"agree": 3, "disagree": 0}, "mean_difference": 0.0133, "mean_absolute_difference_as_percent_of_the_mean_size": 3.9, "mean_absolute_difference_in_changes_between_members_as_percent_of_their_mean_size": 37.5}, "optB88-vdW against rev-vdW-DF2": {"on_each_member's_sign": {"agree": 3, "disagree": 0}, "on_each_pair's_order": {"agree": 2, "disagree": 0, "too_close_to_tell": 1}, "mean_difference": 0.04, "mean_absolute_difference_as_percent_of_the_mean_size": 7.0, "mean_absolute_difference_in_changes_between_members_as_percent_of_their_mean_size": 62.5}, "RPBE against rev-vdW-DF2": {"on_each_member's_sign": {"agree": 3, "disagree": 0}, "on_each_pair's_order": {"agree": 2, "disagree": 1}, "mean_difference": 0.137, "mean_absolute_difference_as_percent_of_the_mean_size": 18.4, "mean_absolute_difference_in_changes_between_members_as_percent_of_their_mean_size": 145.8}}}]}